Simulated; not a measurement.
{"formula": "Ba2MgGa4Sn3", "space_group": "P-4m2", "property": "Bader charges", "method": {"name": "r²SCAN, with Bader's analysis of the density", "program": "our DFT code", "known_error": "In our tests on over 100 crystals, our DFT code's and VASP's mean charges of an element differed by 0.01 e in the median, and by about 0.3 e at most, in perchlorates, where our DFT code's match a calculation with all the electrons."}, "notes": ["Sites are numbered by element in the order of the structure's list, and are given only where an element's atoms differ by 0.05 e or more.", "A Bader charge is not an oxidation state: in a salt it's usually smaller, and in an alloy it also counts how the atoms share the space.", "Our own script averages the atoms' charges, and gives any maximum of the density on a bond between two like atoms of a non-metal or metalloid to those atoms.", "Electrons between the atoms, as in an electride, count as an atom's unless the density has a maximum there.", "The values leave out spin–orbit coupling.", "The remaining notes are on the crystal's structure and ground state.", "r²SCAN puts grey tin, the reference for Sn, about 0.1 eV per atom too far below white tin, the metal (against the real difference in Mehl et al., arXiv:2010.07168). So a metal's formation energy can be about 0.1 eV too high for each Sn atom, as our fit to measured intermetallics also finds, with a wide scatter. That changes its energy above the hull only where elemental Sn is a competing phase."], "values": {"mean_charges_e": {"Ba": 1.25, "Mg": 1.33, "Ga": -0.63, "Sn": -0.45}, "charges_of_unlike_sites_e": {"Ga1": -0.22, "Ga2": -0.23, "Ga3": -1.03}, "mean_basin_volumes_Å3": {"Ba": 28.7, "Mg": 9.7, "Ga": 27.0, "Sn": 30.9}}, "structure": {"cell": {"a": 4.955, "c": 10.911}, "sites": [["Ba", "2g", 0, 0.5, 0.2559], ["Mg", "1a", 0, 0, 0], ["Ga", "1c", 0.5, 0.5, 0.5], ["Ga", "1d", 0, 0, 0.5], ["Ga", "2g", 0, 0.5, 0.8736], ["Sn", "1b", 0.5, 0.5, 0], ["Sn", "2g", 0, 0.5, 0.6234]], "relaxed_in": "r²SCAN", "starting_structure": "a calculated one from the Alexandria database"}, "ground_state": {"method": "r²SCAN", "program": "our DFT code", "energy_above_hull_meV_per_atom": 77, "magnetic_order": "none"}, "run_times": {"this_property": ["Our DFT code, r²SCAN single point with Bader charges (10 atoms, 384 k-points): 29 s on 4 vCPUs (AMD EPYC)."]}}